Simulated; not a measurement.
{"formula": "RbCaFe2Cl8", "space_group": "C2/m", "property": "magnetic ordering temperature, exchange couplings and magnons", "method": {"name": "r²SCAN linear response, with a classical Monte Carlo", "program": "The DFT code and UppASD 6.0.2", "known_error": "For each of ten metals of 3d elements in our tests, it gave too high an ordering temperature, by a factor of up to two, and for SrFeO₃ by four."}, "notes": ["These values belong to the calculated collinear order, which may well not be the real one, and another order would have others.", "The spins are turned slightly, with all the electrons free to relax, and the energy is mapped on E = −Σ J e·e over pairs of unit vectors, so a positive J favours parallel spins.", "The response is on a k-mesh of 288 points, with 132 empty bands and a smearing of 0.1 eV.", "The response leaves out the U with which the crystal was relaxed.", "The Curie–Weiss temperature is much rougher than an ordering temperature, and can have the wrong sign where couplings compete.", "A coupling's neighbours are the number of such pairs that an atom of its first site has, on average.", "An element's sites are numbered as they come in the structure.", "The remaining notes are on the crystal's structure and ground state.", "r²SCAN+U+rVV10 can choose the wrong magnetic order, or give one to a crystal that really has none."], "caution": "Some of these results are doubtful; see the notes after them.", "structure": {"cell": {"a": 10.3, "b": 7.285, "c": 9.442, "beta": 99.76}, "sites": [["Rb", "2a", 0, 0, 0], ["Ca", "2c", 0, 0, 0.5], ["Fe", "4i", 0.4023, 0, 0.7251], ["Cl", "4i", 0.2637, 0, 0.5113], ["Cl", "4i", 0.3172, 0, 0.9253], ["Cl", "8j", 0.0361, 0.2509, 0.7194]], "relaxed_in": "r²SCAN+U+rVV10 (U = 2.5 eV on Fe)", "starting_structure": "a calculated one from the Alexandria database"}, "values": {"curie_temperature_K": 7.1, "mean_field_temperature_K": 12, "curie_weiss_temperature_K": 12, "model_keeps_the_order": true, "magnon_bandwidth_meV": null, "mean_spins_with_what_they_induce_μB": {"Fe": 4.49}, "chief_couplings": [{"pair": "Fe–Fe", "distance_Å": 5.0, "neighbours": 1, "J_meV": 0.31}, {"pair": "Fe–Fe", "distance_Å": 5.24, "neighbours": 1, "J_meV": 0.4}, {"pair": "Fe–Fe", "distance_Å": 6.05, "neighbours": 2, "J_meV": 0.49}, {"pair": "Fe–Fe", "distance_Å": 6.31, "neighbours": 4, "J_meV": 0.51}, {"pair": "Fe–Fe", "distance_Å": 7.29, "neighbours": 2, "J_meV": -0.56}, {"pair": "Fe–Fe", "distance_Å": 7.46, "neighbours": 2, "J_meV": 0.1}, {"pair": "Fe–Fe", "distance_Å": 8.84, "neighbours": 2, "J_meV": 0.15}]}, "ground_state": {"method": "r²SCAN+U+rVV10", "program": "dft", "energy_above_hull_meV_per_atom": 88, "magnetic_order": "ferromagnetic", "kind_of_order_is_decided_in_this_method": false}, "notes_on_the_results": {"notes": ["An oxide or a halide without a gap is often a false metal, whose couplings can be far from the real crystal's.", "In this calculation it is a metal. The moment on Cl2 (0.13 μB) counts as induced, and not as a spin.", "All of one atom's couplings add up to: Fe +3.07 meV. The model fades them out between 7 and 14 Å, and each sum is of the faded ones, though the chief couplings are given whole.", "Cooled in UppASD, the model ends in a spiral with a period of about 55 Å, 0.01 meV per spin below this order. That gain is only 0.3% of the cooled state's energy. In that state the Fe–Fe pairs at 6.31 Å that are parallel in this order have a mean cosine of +0.91, and the Fe–Fe pairs at 7.29 Å that are parallel in this order have a mean cosine of +0.67. That is so near to this order that it counts as the same.", "Since this order isn't stable in the model, it has no magnons.", "The remaining notes are on the crystal's structure and ground state.", "The magnetic order is undecided, since the lowest states are too close to rank with confidence.", "The ground state's Fermi level lies about 0.1 eV above a gap of about 1.4 eV, with 1 electron between them for every 12 atoms, and about 0.1 eV below a gap of about 1.5 eV, with 1 hole between them for every 12 atoms.", "The crystal comes out as a metal with its U, which suits insulators: a U favours moments, and an order of charges or orbitals that would open a gap can be missed."]}, "run_times": {"this_property": ["r²SCAN single point (12 atoms, 48 k-points, spin-polarised, light settings): 32 s on 4 vCPUs (Intel Xeon).", "r²SCAN single point with exchange couplings (12 atoms, 288 k-points, spin-polarised): 22 min on 16 vCPUs (Intel Xeon).", "UppASD, classical Heisenberg Monte Carlo temperature scan with the model's ground state (2 spins and 62 couplings per cell, supercells of some thousands of spins): 41 s on 16 vCPUs (AMD EPYC).", "Together these used 6.1 vCPU-hours."]}}